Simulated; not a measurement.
{"formula": "CaAl2Te4", "space_group": "P4/nbm", "property": "relaxed structure and formation energy", "method": {"name": "r²SCAN+rVV10", "program": "dft", "known_error": "On compounds with a large volume per atom in our tests, it missed measured formation enthalpies by 0.06 eV per atom and volumes by 1.7% on average. Its competing phases and elements may have used any of our builds. Put on one zero, their energies agreed within 0.13 meV per atom in nine of ten, but about one magnetic run in fifty ended in another state."}, "notes": ["A learned potential took the relaxation's first steps, and DFT finished it. No distortion of lower symmetry was looked for, except any that an order of spins or orbitals brings, so the crystal may be unstable against one.", "The values with spin–orbit coupling rest on a further run, with no atom moved. All the others leave it out.", "The hull is built from a list of measured and predicted phases of these elements, in the same method. Most of those were relaxed by a learned potential and then loosely by DFT, which in a few left the potential's cell as it was.", "A label such as Al1 counts that element's sites, in the structure's order.", "The formation energy is relative to fcc Ca, fcc Al and trigonal Te.", "The gap in r²SCAN+rVV10 is typically 20 to 30% too narrow, by our tests.", "With spin–orbit coupling a gap in r²SCAN+rVV10 is usually too narrow, so it needn't be nearer the real one than the gap without."], "structure": {"origin_choice": 2, "cell": {"a": 8.08, "c": 6.703}, "sites": [["Ca", "2a", 0.25, 0.25, 0], ["Al", "2c", 0.75, 0.25, 0], ["Al", "2d", 0.75, 0.25, 0.5], ["Te", "8m", 0.0725, 0.9275, 0.2474]], "relaxed_in": "r²SCAN+rVV10", "before_relaxation": {"source": "a calculated one, made by putting other elements into a structure from the Materials Project or the Crystallography Open Database and relaxing it with the learned potential PET-OMat", "space_group": "P4/nbm", "origin_choice": 2, "cell": {"a": 8.198, "c": 6.729}, "sites": [["Ca", "2a", 0.25, 0.25, 0], ["Al", "2c", 0.75, 0.25, 0], ["Al", "2d", 0.75, 0.25, 0.5], ["Te", "8m", 0.0727, 0.9273, 0.2469]]}}, "values": {"formation_energy_eV_per_atom": -0.919, "energy_above_hull_meV_per_atom": 7, "cohesive_energy_eV_per_atom": 3.74, "band_gap_eV": 1.69, "gap_is_direct": false, "least_direct_gap_eV": 1.77, "density_g_per_cm3": 4.59, "volume_Å3_per_atom": 31.26, "magnetic_order": "none", "formation_energy_with_spin_orbit_eV_per_atom": -0.909, "band_gap_with_spin_orbit_eV": 1.57, "least_direct_gap_with_spin_orbit_eV": 1.57, "dimensions_of_bonding": 3, "is_polar": false, "nearest_neighbours_Å": {"Al–Te": 2.62, "Ca–Te": 3.41}, "neighbours": {"Ca": "8 Te at 3.41 Å", "Al1": "4 Te at 2.62 Å [AlTe₄ tetrahedron, angles 101 to 114°]", "Al2": "4 Te at 2.64 Å [AlTe₄ tetrahedron, angles 100 to 114°]", "Te": "2 Al at 2.62 and 2.64 Å (79° apart) and 2 Ca at 3.41 Å"}, "shortest_distances_of_other_pairs_Å": {"Al–Al": 3.35}, "lowest_mixture_of_other_formulas": [{"formula": "Al2Te3", "space_group": "P2_1/c", "share_of_atoms": 0.714, "formation_energy_eV_per_atom": -0.526, "structure_is_from": "the Materials Project"}, {"formula": "CaTe", "space_group": "Fm-3m", "share_of_atoms": 0.286, "formation_energy_eV_per_atom": -1.927, "structure_is_from": "the Materials Project"}], "energy_above_that_mixture_meV_per_atom": 7}, "notes_on_the_results": {"notes": ["Through its 8 Te, Ca shares edges with 4 Ca and 4 Al, and corners with 8 Al. Through its 4 Te, Al1 shares edges with 4 Ca and 2 Al. Through its 4 Te, Al2 shares edges with 2 Al, and corners with 8 Ca.", "Another structure of this formula, one built by analogy with a form of CaAl₂Se₄, in space group Cccm, lies 1 meV per atom above the crystal, which counts as a tie, and has nearly the same volume.", "The relaxed crystal is itself among the listed phases, one built by analogy with a form of BaAl₂Te₄.", "No moments survive from a start with parallel spins.", "The band gap is indirect, from a point near k = (0.25, 0.25, 0) to Γ. At their nearest, the two edges' k-points lie 0.27 Å⁻¹ apart. The least direct gap lies at Γ. Here k is in the reciprocal axes of the conventional cell."]}, "run_times": {"relaxation_and_ground_state": ["The learned potential PET-MAD, first guess at the structure, which DFT may not use (14 atoms): 13 s on 4 vCPUs (AMD EPYC).", "r²SCAN+rVV10 single point, 3 runs (14 atoms): from 6 s (3×3×3 k-mesh) to 13 s (96 k-points) on 4 vCPUs (AMD EPYC), summing to 32 s.", "r²SCAN+rVV10 relaxation (14 atoms, 24 k-points, 5 steps): 18 s on 4 vCPUs (AMD EPYC).", "r²SCAN+rVV10 single point with band energies (14 atoms, 24 k-points, bands at 53 k-points): 35 s on 4 vCPUs (Intel Xeon Platinum 8259CL).", "r²SCAN+rVV10 single point with band energies (14 atoms, 24 k-points, bands at 28 k-points): 7 s on 16 vCPUs (Intel Xeon).", "r²SCAN+rVV10+SOC single point with band energies, 2 runs (14 atoms, 3×3×3 k-mesh): 14 s (bands at 10 k-points) and 19 s (with a search for the band edges over many further k-points) on 16 vCPUs (Intel Xeon).", "Together these used 17 vCPU-minutes."]}}